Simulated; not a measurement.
{"formula": "Na3Li3CrBr8", "space_group": "C2/m", "property": "orbital make-up of the electronic states", "method": {"name": "r²SCAN+U+rVV10 (U = 1 eV on Cr), with Löwdin's projections of the states", "program": "our DFT code", "known_error": "In our tests on eleven compounds of Cr to Ni, VASP's U, which acts on other orbitals than our DFT code's, gave the d states 1 to 9 points more of the valence edge, in one made the lowest empty state another band's, and moved the d states' centre up by up to 0.4 eV and the anion's p down by up to 0.6 in the five where those were compared, while another choice of orbitals often changes a share by 10 to 60% of itself."}, "notes": ["Our DFT code projects the states on free atoms' orbitals, made orthogonal by Löwdin's method, and our own script averages over energy, so counts and shares are approximate.", "A shell's centre is the mean energy of the middle 80% of its filled states, over all its element's atoms, and its marks are the means around their 10% and 90% points. Its count includes its share of the bonds, so a formally empty shell has one too.", "Energies are from the valence-band top, and states are counted down to −17 eV. A shell may have gaps between its marks, so its centre is a mean and needn't be a level. Weight in a distant band can pull a mark far out, and the centre too.", "The U lowers the filled states of the shell that it acts on and raises the empty ones, so these figures depend on its size.", "The shares of the highest filled and the lowest empty state are means over any states that are degenerate with them. Those within 0.3 eV can differ, since a flatter band nearby can outweigh that state.", "The rest of the states lies in shells that aren't named, such as most elements' outer s, or in no orbital, as between the atoms. Most metals' empty p shells aren't projected on, so their neighbours' counts and shares take in part of that weight.", "These states are calculated without spin–orbit coupling, which would split Br 4p.", "The remaining notes are on the crystal's structure and ground state.", "In our tests on five chlorides and bromides, the gap in r²SCAN with a U was up to 1.5 eV too narrow.", "r²SCAN+U+rVV10 can choose the wrong magnetic order, or give one to a crystal that really has none.", "With a U, an order of the d orbitals can distort a crystal far more than it really does."], "caution": "The crystal's structure or ground state is in some doubt; see the notes after the results.", "structure": {"cell": {"a": 13.836, "b": 7.802, "c": 8.058, "beta": 124.25}, "sites": [["Na", "2a", 0, 0, 0], ["Na", "4e", 0.25, 0.25, 0], ["Li", "2d", 0, 0.5, 0.5], ["Li", "4f", 0.25, 0.25, 0.5], ["Cr", "2c", 0, 0, 0.5], ["Br", "4i", 0.2556, 0, 0.2691], ["Br", "4i", 0.2559, 0, 0.7401], ["Br", "8j", 0.0053, 0.2383, 0.2812]], "relaxed_in": "r²SCAN+U+rVV10 (U = 1 eV on Cr)", "starting_structure": "a calculated one from the Alexandria database"}, "values": {"filled_shells": {"Cr 3d": {"electrons_per_atom": 4.6, "centre_eV": -2.11, "lower_mark_eV": -4.3, "upper_mark_eV": -0.5}, "Br 4p": {"electrons_per_atom": 5.7, "centre_eV": -3.23, "lower_mark_eV": -4.5, "upper_mark_eV": -2.2}}, "shares_within_0.3_eV_of_the_valence_band_top_percent": {"Cr 3d": 60, "Br 4p": 36, "the rest": 3}, "shares_within_0.3_eV_of_the_conduction_band_bottom_percent": {"Cr 3d": 68, "Br 4p": 27, "the rest": 4}, "shares_of_the_highest_filled_state_percent": {"Cr 3d": 56, "Br 4p": 41, "the rest": 3}, "shares_of_the_lowest_empty_state_percent": {"Cr 3d": 70, "Br 4p": 24, "the rest": 6}, "other_spins_edge_below_the_valence_band_top_eV": 1.91, "other_spins_edge_above_the_conduction_band_bottom_eV": 2.21, "top_and_bottom_have_opposite_spins": false}, "ground_state": {"method": "r²SCAN+U+rVV10", "program": "our DFT code", "energy_above_hull_meV_per_atom": 14, "magnetic_order": "ferromagnetic"}, "notes_on_the_results": {"notes": ["The remaining notes are on the crystal's structure and ground state.", "The crystal's relaxation began in space group R-3m with 15 atoms in the primitive cell, and didn't keep that symmetry.", "The electrons with a U may settle in several states, and this is the lowest that a search found in this cell."]}, "run_times": {"this_property": ["Our DFT code, r²SCAN+U+rVV10 single point with density of states (15 atoms, 100 k-points, 900-point k-mesh for the density of states, spin-polarised): 89 s on 16 vCPUs (Intel Xeon)."]}}